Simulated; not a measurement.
{"formula": "NaLa5Se8", "space_group": "I-4", "property": "orbital make-up of the electronic states", "method": {"name": "r²SCAN+rVV10, with Löwdin's projections of the states", "program": "our DFT code", "known_error": "In our tests on 61 crystals, our DFT code and VASP agreed within 0.05 eV on a centre and 1 point on a share nine times in ten, but another choice of orbitals often changes a share by 10 to 60% of itself, and typically moves a centre by 0.1 eV, or by 0.3 for an early metal's d and 0.7 for a metal's p."}, "notes": ["Our DFT code projects the states on free atoms' orbitals, made orthogonal by Löwdin's method, and our own script averages over energy, so counts and shares are approximate.", "A shell's centre is the mean energy of the middle 80% of its filled states, over all its element's atoms, and its marks are the means around their 10% and 90% points. Its count includes its share of the bonds, so a formally empty shell has one too.", "Energies are from the valence-band top, and states are counted down to −12 eV, or −17 for La 5d and Se 4p. A shell may have gaps between its marks, so its centre is a mean and needn't be a level. Weight in a distant band can pull a mark far out, and the centre too.", "The shares of the highest filled and the lowest empty state are means over any states that are degenerate with them. Those within 0.3 eV can differ, since a flatter band nearby can outweigh that state.", "The rest of the states lies in shells that aren't named, such as most elements' outer s, or in no orbital, as between the atoms. Most metals' empty p shells aren't projected on, so their neighbours' counts and shares take in part of that weight.", "The d shell of La is wide enough to take in part of the neighbours' states, so its weight in the filled states can be too high.", "The f shell of La is empty in the free atom, so its count is mixed in from other states, and its weight in the filled states depends much on the projection.", "r²SCAN puts the empty f levels of La too low, so their share of the lowest empty states can be too high.", "These states are calculated without spin–orbit coupling, which would split Se 4p.", "The remaining notes are on the crystal's structure and ground state.", "The gap in r²SCAN+rVV10 is typically 20 to 30% too narrow, by our tests."], "structure": {"cell": {"a": 9.046, "c": 9.065}, "sites": [["Na", "2a", 0, 0, 0], ["La", "2c", 0, 0.5, 0.25], ["La", "8g", 0.1294, 0.2522, 0.6291], ["Se", "8g", 0.0736, 0.3246, 0.9522], ["Se", "8g", 0.0755, 0.1791, 0.3095]], "relaxed_in": "r²SCAN+rVV10", "starting_structure": "a calculated one, made by putting other elements into a structure from the Materials Project or the Crystallography Open Database and relaxing it with the learned potential PET-OMat"}, "values": {"filled_shells": {"La 5d": {"electrons_per_atom": 1.8, "centre_eV": null, "lower_mark_eV": null, "upper_mark_eV": -0.7}, "La 4f": {"electrons_per_atom": 0.2, "centre_eV": -1.19, "lower_mark_eV": -4.0, "upper_mark_eV": -0.2}, "Se 4p": {"electrons_per_atom": 4.7, "centre_eV": -1.79, "lower_mark_eV": -3.2, "upper_mark_eV": -0.4}}, "shares_within_0.3_eV_of_the_valence_band_top_percent": {"Se 4p": 84, "La 5d": 8, "La 4f": 5, "the rest": 3}, "shares_within_0.3_eV_of_the_conduction_band_bottom_percent": {"La 5d": 66, "La 4f": 21, "Se 4p": 7, "the rest": 5}, "shares_of_the_highest_filled_state_percent": {"Se 4p": 89, "La 4f": 6, "La 5d": 3, "the rest": 2}, "shares_of_the_lowest_empty_state_percent": {"La 5d": 72, "La 4f": 16, "Se 4p": 7, "the rest": 5}}, "ground_state": {"method": "r²SCAN+rVV10", "program": "our DFT code", "energy_above_hull_meV_per_atom": 0, "magnetic_order": "none"}, "notes_on_the_results": {"notes": ["Part of La 5d lies far down, among the s bands, which pull its lower mark down to −11.0 eV, and can pull its centre too, which comes out at −2.87 eV, so neither is given as a value."]}, "run_times": {"this_property": ["Our DFT code, r²SCAN+rVV10 single point with density of states (14 atoms, 4×4×4 k-mesh, 9×9×9 k-mesh for the density of states): 75 s on 16 vCPUs (Intel Xeon)."]}}